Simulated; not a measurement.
{"material": "amorphous SiO₂/largely crystalline HfO₂ with an oxide layer of 75% Mg and 25% Zr", "family": "dipole layers between amorphous silica and largely crystalline hafnia", "design": {"dopant": "Zr", "codopant": "Mg", "share": 75}, "added_cations_1e14_per_cm2": {"Mg": 5.44, "Zr": 1.81}, "method": "Learned potentials made this structure. NEP89 quenched the two films, and PET-MAD relaxed them, and then, with every mass set to 25 u, melted the middle of the stack at 5000 K, held it at 3200 K for 4.5 ps, cooled it to 1400 K in 9 ps and then to 100 K, and relaxed it. r²SCAN at 500 eV (PAW, Γ point, dipole correction) then relaxed it for up to 12 steps, towards 0.12 eV/Å. Atoms tagged 0 stayed where the potentials put them, and those tagged 2 moved as one body. The undoped stacks' and crystalline oxides' values were calculated beforehand in the DFT code, with the same PAW files. A threshold shift is the vacuum step of a blank, which is the same stack with a layer of HfO₂, less this stack's.", "check_against_measurements": "This method missed its check: for six elements, differences between mean shifts were 0.32 V off, where 0.25 was allowed and predicting no change gives 0.44. That supports a large change's direction, and not its size. The other quantities are unchecked. No measured shift was compared for Zr.", "limits": "There is no silicon channel, gate metal or fixed charge, and the layer was put at the interface by hand. The potentials have no explicit long-range electrostatics. PET-MAD's energies favour large dipoles more than r²SCAN's do, so it probably exaggerates differences between layers. The slab's free faces can set its gap. The melt's height is fixed by an assumed volume for each oxide, which the added thickness mostly repeats.", "note": "This is one small glass. Its step scatters from glass to glass by 0.6 to 1.2 V, depending on the layer, so only the mean of many is a prediction. A state's shares are as the DFT code divides it among the atoms, and another division would give other shares.", "zero_of_the_shifts": "The blank only adds HfO₂ to HfO₂, which should shift nothing, yet its vacuum step lies 0.26 ± 0.05 V from that of the stack with no layer, for an unknown cause. So the zero of these shifts is unsure by about that much, and those from the blank were mostly more negative than the measured ones. This layer's mean shift is negative from the blank and positive from the stack with no layer, so the calculation doesn't show which way it moves a threshold.", "threshold_shift_of_all_cells_V": {"mean": -0.155, "standard_error": 0.074, "cells": 128, "mean_from_the_stack_with_no_layer": 0.11}, "r2SCAN": {"vacuum_step_hafnia_less_silica_eV": -1.033, "slab_gap_eV": 3.929, "highest_filled_state_shares": {"Si": 0.0, "O": 0.95, "Hf": 0.05, "Mg": 0.0, "Zr": 0.0}, "lowest_empty_state_shares": {"Si": 0.03, "O": 0.44, "Hf": 0.2, "Mg": 0.04, "Zr": 0.29}, "threshold_shift_V": -0.88, "largest_force_left_eV_per_angstrom": 0.084, "dopants": {"Mg": {"effective_coordination_number": 4.23, "oxygen_bond_angstrom": 2.036, "share_of_its_oxygens_on_Si": 0.8, "share_of_its_oxygens_on_Hf": 0.35}, "Zr": {"effective_coordination_number": 5.83, "oxygen_bond_angstrom": 2.112, "share_of_its_oxygens_on_Si": 0.27, "share_of_its_oxygens_on_Hf": 0.73}}, "Si_O_Si_bridges": 39, "oxygens_on_one_Si": 18, "O_O_bonds": 0}, "structure_from_the_learned_potentials": {"cell_angstrom": [10.5, 10.5, 28.0], "elements": "Si Si O O O O Si Si O Si Si Si O O Si O O O O O Si Si Si O Si Si O O Si Si O Si O O O O O Si Si O O O O O O O O O O O Si O Si O O O Si O O O Si O O O O O O O O Si Si O O O O O O O O Hf Hf O Hf Hf O O Hf O O Hf Hf O O O Hf O O O O O O O Hf O O Hf Hf Hf Hf O O Hf Hf O O O Hf Hf O O O O O O Hf O O Hf Hf O O O O Hf O O Hf O O O Hf O Hf O Mg O O O O Zr Mg Mg Mg O O O Mg O O Zr O Mg", "tags": "010100010111011111010101011000001110111100011011101101011010000110011010122222112222222112211212121211111112222112212221112122121212211111221111111111111111111111", "positions_angstrom": [[0.085, 1.847, 6.139], [0.925, 7.977, 9.064], [5.733, 1.923, 8.802], [1.54, 2.013, 11.034], [9.48, 2.924, 5.508], [9.494, 8.159, 6.079], [8.336, 3.964, 6.135], [2.223, 8.702, 11.71], [6.788, 7.422, 5.85], [2.151, 1.096, 12.196], [6.793, 2.132, 10.061], [6.107, 1.541, 15.258], [6.843, 3.628, 5.56], [5.467, 6.022, 11.319], [4.983, 7.609, 11.056], [3.462, 1.83, 12.807], [5.765, 8.645, 11.96], [8.545, 10.094, 12.742], [8.656, 5.58, 6.031], [9.456, 7.417, 13.214], [0.212, 9.227, 6.43], [1.605, 3.469, 10.255], [4.4, 2.756, 8.407], [0.004, 4.597, 13.881], [8.275, 7.118, 6.511], [8.71, 7.088, 9.608], [1.401, 8.385, 13.052], [4.267, 8.167, 5.068], [3.259, 9.254, 5.818], [3.869, 7.798, 8.187], [1.657, 8.867, 5.707], [5.261, 3.991, 5.822], [8.523, 2.183, 12.773], [8.026, 5.813, 10.462], [2.228, 2.973, 14.802], [4.216, 2.88, 5.196], [1.16, 8.608, 10.526], [7.597, 0.868, 12.638], [7.604, 5.736, 16.491], [3.187, 3.334, 9.478], [1.594, 2.156, 5.59], [10.28, 0.24, 5.943], [2.362, 7.375, 8.614], [4.833, 7.943, 9.488], [5.856, 0.521, 16.497], [8.092, 7.309, 8.132], [8.314, 1.884, 9.526], [2.827, 10.187, 11.685], [6.517, 3.661, 10.56], [3.715, 9.208, 7.389], [6.874, 5.048, 11.334], [8.497, 8.383, 10.444], [5.203, 6.975, 5.747], [7.26, 4.729, 12.882], [8.313, 3.641, 7.716], [6.465, 0.607, 13.907], [8.506, 7.452, 14.543], [0.012, 2.103, 7.741], [10.317, 6.806, 9.275], [4.516, 6.73, 7.187], [3.172, 1.799, 5.867], [5.078, 5.465, 5.122], [3.427, 1.845, 7.478], [1.775, 4.752, 11.281], [0.042, 3.546, 9.593], [3.462, 0.288, 5.311], [4.916, 3.97, 7.434], [8.298, 0.923, 17.272], [6.657, 1.095, 11.308], [9.313, 2.744, 8.609], [3.64, 2.877, 14.006], [0.502, 9.185, 8.049], [4.001, 8.989, 15.13], [4.367, 4.303, 21.119], [1.891, 2.548, 22.877], [4.7, 6.053, 22.931], [9.949, 2.546, 22.932], [1.891, 6.05, 22.878], [0.26, 0.813, 17.339], [1.391, 4.932, 15.433], [3.257, 9.55, 21.404], [7.14, 9.551, 22.876], [5.845, 7.799, 22.506], [0.593, 4.295, 22.506], [4.367, 0.801, 21.12], [1.839, 7.8, 20.918], [0.592, 7.796, 22.505], [2.921, 4.864, 16.892], [0.477, 2.604, 19.065], [0.595, 0.796, 22.507], [8.508, 9.549, 21.404], [5.832, 2.683, 18.472], [3.138, 6.046, 19.234], [9.619, 0.797, 21.119], [8.879, 3.485, 14.143], [7.09, 7.796, 20.918], [7.904, 7.167, 17.147], [1.891, 9.548, 22.877], [0.187, 8.906, 18.399], [7.141, 6.051, 22.878], [5.998, 5.471, 16.162], [2.825, 9.625, 19.136], [6.96, 4.227, 18.932], [5.7, 5.808, 18.872], [2.783, 0.727, 16.919], [1.575, 7.617, 18.822], [1.714, 4.314, 18.712], [3.256, 6.052, 21.404], [5.842, 0.799, 22.506], [4.699, 9.549, 22.931], [7.137, 2.548, 22.876], [4.2, 9.648, 17.321], [9.328, 9.626, 17.245], [9.95, 6.047, 22.929], [1.84, 4.299, 20.921], [7.028, 7.832, 14.054], [8.506, 2.546, 21.405], [8.507, 6.047, 21.404], [4.697, 2.552, 22.932], [8.065, 9.393, 18.912], [5.384, 10.082, 18.864], [0.858, 6.754, 15.962], [9.617, 4.295, 21.12], [2.989, 2.57, 19.243], [3.257, 2.551, 21.404], [7.089, 0.798, 20.92], [8.305, 2.592, 19.267], [5.842, 4.3, 22.507], [9.586, 2.577, 17.597], [7.087, 4.3, 20.921], [8.124, 6.049, 19.409], [1.84, 0.801, 20.919], [9.618, 7.798, 21.117], [6.928, 7.627, 18.855], [7.105, 2.854, 15.129], [2.893, 7.829, 17.183], [6.751, 0.948, 18.636], [0.956, 9.657, 15.348], [4.368, 7.801, 21.117], [9.949, 9.546, 22.931], [1.862, 0.992, 18.794], [0.6, 5.936, 18.915], [4.31, 6.202, 17.522], [4.696, 2.305, 15.07], [10.262, 9.518, 13.603], [1.058, 0.765, 13.358], [8.174, 4.377, 17.23], [0.523, 3.934, 16.985], [9.907, 2.248, 15.368], [1.248, 1.151, 15.477], [5.958, 4.487, 14.426], [0.491, 6.135, 12.749], [5.582, 9.118, 13.955], [2.331, 6.142, 13.939], [4.28, 4.254, 13.473], [8.435, 5.843, 15.088], [3.326, 5.469, 12.282], [5.383, 7.947, 17.506], [9.067, 8.716, 15.43], [2.149, 8.013, 15.076], [3.402, 7.522, 11.621], [7.791, 8.387, 12.16]]}, "structure_after_r2SCAN": {"cell_angstrom": [10.5, 10.5, 28.0], "elements": "Si Si O O O O Si Si O Si Si Si O O Si O O O O O Si Si Si O Si Si O O Si Si O Si O O O O O Si Si O O O O O O O O O O O Si O Si O O O Si O O O Si O O O O O O O O Si Si O O O O O O O O Hf Hf O Hf Hf O O Hf O O Hf Hf O O O Hf O O O O O O O Hf O O Hf Hf Hf Hf O O Hf Hf O O O Hf Hf O O O O O O Hf O O Hf Hf O O O O Hf O O Hf O O O Hf O Hf O Mg O O O O Zr Mg Mg Mg O O O Mg O O Zr O Mg", "tags": "010100010111011111010101011000001110111100011011101101011010000110011010122222112222222112211212121211111112222112212221112122121212211111221111111111111111111111", "positions_angstrom": [[0.085, 1.847, 6.139], [0.917, 7.957, 9.043], [5.733, 1.923, 8.802], [1.509, 2.07, 10.943], [9.48, 2.924, 5.508], [9.494, 8.159, 6.079], [8.336, 3.964, 6.135], [2.282, 8.757, 11.619], [6.788, 7.422, 5.85], [2.209, 1.14, 12.037], [6.795, 2.147, 10.042], [6.196, 1.584, 15.149], [6.843, 3.628, 5.56], [5.53, 6.072, 11.249], [5.051, 7.66, 11.002], [3.539, 1.886, 12.591], [5.848, 8.692, 11.89], [8.648, 10.143, 12.618], [8.656, 5.58, 6.031], [9.589, 7.46, 13.112], [0.212, 9.227, 6.43], [1.596, 3.526, 10.188], [4.4, 2.756, 8.407], [0.093, 4.631, 13.728], [8.275, 7.118, 6.511], [8.761, 7.05, 9.567], [1.536, 8.549, 13.01], [4.267, 8.167, 5.068], [3.259, 9.254, 5.818], [3.869, 7.798, 8.187], [1.657, 8.867, 5.707], [5.261, 3.991, 5.822], [8.58, 2.237, 12.665], [8.083, 5.772, 10.388], [2.322, 3.032, 14.618], [4.216, 2.88, 5.196], [1.131, 8.505, 10.543], [7.683, 0.904, 12.562], [7.709, 5.762, 16.327], [3.19, 3.379, 9.449], [1.594, 2.156, 5.59], [10.28, 0.24, 5.943], [2.362, 7.375, 8.614], [4.88, 7.981, 9.438], [5.938, 0.604, 16.416], [8.092, 7.309, 8.132], [8.321, 1.886, 9.524], [2.837, 10.25, 11.425], [6.506, 3.678, 10.516], [3.715, 9.208, 7.389], [6.909, 5.064, 11.262], [8.609, 8.346, 10.409], [5.203, 6.975, 5.747], [7.326, 4.758, 12.796], [8.313, 3.641, 7.716], [6.601, 0.61, 13.852], [8.631, 7.476, 14.439], [0.012, 2.103, 7.741], [10.345, 6.751, 9.183], [4.516, 6.73, 7.187], [3.172, 1.799, 5.867], [5.078, 5.465, 5.122], [3.427, 1.845, 7.478], [1.778, 4.825, 11.193], [0.023, 3.601, 9.551], [3.462, 0.288, 5.311], [4.916, 3.97, 7.434], [8.449, 0.96, 17.091], [6.668, 1.112, 11.287], [9.313, 2.744, 8.609], [3.725, 2.904, 13.817], [0.502, 9.185, 8.049], [4.08, 9.07, 15.002], [4.544, 4.357, 20.919], [2.067, 2.602, 22.677], [4.876, 6.107, 22.731], [10.126, 2.6, 22.732], [2.067, 6.104, 22.678], [0.403, 0.939, 17.183], [1.483, 5.011, 15.269], [3.433, 9.604, 21.204], [7.316, 9.605, 22.676], [6.021, 7.853, 22.306], [0.77, 4.349, 22.307], [4.544, 0.855, 20.92], [2.016, 7.854, 20.718], [0.769, 7.85, 22.305], [3.043, 4.927, 16.681], [0.62, 2.68, 18.902], [0.772, 0.85, 22.307], [8.684, 9.603, 21.204], [5.975, 2.673, 18.381], [3.282, 6.096, 19.041], [9.796, 0.851, 20.919], [8.961, 3.548, 14.024], [7.266, 7.85, 20.718], [7.996, 7.196, 16.955], [2.067, 9.602, 22.677], [0.486, 9.114, 18.269], [7.318, 6.105, 22.678], [6.106, 5.485, 15.994], [3.104, 9.718, 18.969], [7.055, 4.278, 18.761], [5.832, 5.877, 18.672], [2.905, 0.752, 16.745], [1.712, 7.649, 18.657], [1.857, 4.363, 18.529], [3.432, 6.106, 21.204], [6.019, 0.853, 22.306], [4.875, 9.603, 22.731], [7.314, 2.602, 22.676], [4.368, 9.677, 17.206], [9.582, 9.722, 17.071], [10.127, 6.101, 22.729], [2.016, 4.353, 20.721], [7.15, 7.846, 13.945], [8.683, 2.6, 21.205], [8.683, 6.101, 21.204], [4.873, 2.606, 22.732], [8.348, 9.427, 18.743], [5.737, 9.901, 18.709], [0.957, 6.822, 15.854], [9.794, 4.349, 20.92], [3.131, 2.616, 19.035], [3.433, 2.605, 21.204], [7.266, 0.852, 20.72], [8.449, 2.648, 19.087], [6.018, 4.354, 22.308], [9.713, 2.661, 17.443], [7.263, 4.354, 20.721], [8.245, 6.119, 19.218], [2.016, 0.855, 20.719], [9.794, 7.852, 20.917], [7.049, 7.747, 18.644], [7.175, 2.898, 15.022], [3.02, 7.884, 17.034], [6.945, 0.955, 18.488], [0.98, 9.727, 15.294], [4.545, 7.855, 20.917], [10.126, 9.6, 22.731], [1.999, 1.036, 18.609], [0.738, 5.99, 18.737], [4.441, 6.254, 17.321], [4.77, 2.286, 14.864], [10.331, 9.551, 13.507], [1.185, 0.792, 13.249], [8.273, 4.402, 17.058], [0.636, 4.01, 16.815], [10.011, 2.305, 15.215], [1.368, 1.226, 15.33], [6.026, 4.489, 14.295], [0.552, 6.125, 12.548], [5.695, 9.131, 13.89], [2.396, 6.226, 13.79], [4.358, 4.295, 13.318], [8.562, 5.848, 14.936], [3.377, 5.523, 12.161], [5.516, 7.967, 17.212], [9.173, 8.759, 15.304], [2.23, 8.1, 14.973], [3.47, 7.588, 11.547], [7.872, 8.43, 12.091]]}, "run_times": ["melt and quench of 2 cells with the learned potential PET-MAD, 64 runs (162 atoms): 2,016 to 4,498 s each on 4 vCPUs (AMD EPYC, Intel Xeon).", "r²SCAN relaxation, 128 runs (162 atoms): 100 to 1,011 s each on 16 vCPUs (AMD EPYC, Intel Xeon).", "HSE06 single point, 4 runs (162 atoms): 415 to 846 s each on 16 vCPUs (AMD EPYC, Intel Xeon)."]}